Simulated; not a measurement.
{"what": "The passage of one Co atom through monolayer 1T-HfS₂ with two S vacancies, one in each face and as close as they can be.", "series": ["Metals through monolayer 1T-HfS₂ with two S vacancies, one in each face and as close as they can be (the metal changes)", "Co through openings in monolayer 1T-HfS₂ (the opening changes)", "Co through sheets with two chalcogen vacancies, one in each face and as close as they can be (the sheet changes)"], "method": "Plane-wave PAW DFT in our DFT code, with a smooth cutoff about 510 eV, Gaussian smearing of 0.01 eV, a dipole correction and a search for lower electronic states at each minimum and top. Structures, and every value that names no other method, are from r²SCAN+rVV10 on Γ alone, at its own lattice constant. The values of HSE06+rVV10, rev-vdW-DF2, RPBE are single points at those structures, and not their own minima or saddles. HSE06's rVV10 has our DFT code's own fitted damping. RPBE has no dispersion. Each value under energies includes the change that r²SCAN+rVV10 gave on a Γ-centred 3×3 k-mesh. The periodic cell is neutral, with one guest, and the sheet free-standing, with no substrate, metal film or field. Energies are static, with no zero-point or thermal terms, and with collinear spin and no spin–orbit coupling.", "search": "The learned potential PET-MAD-S 1.6 proposed the structures: it dropped the atom on up to ten spots of each face (or of one, where they're alike) and put it at 16 random places in the sheet, all within 3.4 Å of the defect's middle, and relaxed 11 ways through, of which 3 had their minima relaxed in DFT. The minima and tops given here were then relaxed in r²SCAN+rVV10, with every atom free and the cell fixed, the tops by a climbing elastic band. The atom was also dropped into the widest channel in r²SCAN+rVV10 itself. The path is the lowest over all those hops, which may be joined through copies by symmetry. Hops that looked far lower than the highest weren't climbed. No path was tried on which the atom stays behind in place of one of the sheet's, so a lower route may exist.", "lab_check": "The barriers are unchecked, as we found no measured one for a metal's passage through a known opening. Against related measurements, mostly on supported sheets or bulk crystals, r²SCAN+rVV10 missed two of our marks. Taking a top under the free atom's energy plus 0.3 eV as passable, it gave 4 of 5 reported outcomes (3 of them inferred with DFT's help), but not the only one that was blocked, Au at bilayer silica. For K on graphene it gave a binding 46% (0.46 eV) stronger, and a height just over 7% lower, than those on graphite, against marks of 25% and 7%. It met our marks on 6 bond lengths in graphene's holes (1.2% off on average; 4 are EXAFS fits of N-doped carbon powders) and on adatoms' sites and magnetism (5 of 6 right, but not Co's site).", "known_errors": "The search can miss a lower path or minimum. A second one, with other random starts and twice the effort, moved 5 of 58 random cases' barriers by over 0.1 eV: one down by 0.4 eV (53%), and four up by 8 to 14%. Another learned potential led DFT to a barrier over 0.1 eV lower in 2 of 27 (by 4 to 5%), and to such a deeper minimum in 1 of 28 (by 7% of its binding). Cells about twice as large moved 10 barriers by 0.05 eV on average (1.5% of their mean, but 45% of the smallest), and their binding energies by up to 7%, though the cases that depend most on the k-mesh weren't among them. In 4 cases VASP, on the same structures, differed by up to 0.02 eV in the barrier (at most 8%) and up to 0.13 eV in the binding energy (29% of that one).", "definitions": "A minimum counts if the guest has pulled none of the sheet's atoms from its place and lies within 4.2 Å of the defect's axis, or else only where no other was found. A landing is the lowest such one that an atom dropped from that side relaxed into, which can lie within the sheet, or at which the proposed paths stopped at over 1.9 Å from the middle on that side, if the way from there has the same top. A barrier is the path's top over that landing, so it leaves out the energy to get away again afterwards. The binding energy is the free atom's and the empty sheet's, less that of the deepest minimum that counts, which needn't lie on the path. A height is over the sheet's middle plane, as that lies about the atom. The solid metal is hcp Co.", "doubts": ["Some of these results are doubtful; see the notes after them."], "empty_sheet": {"cell": "Hf16S30", "unstrained_lattice_constant_A": 3.633, "faces_are_alike": true, "widest_straight_channel_radius_to_the_nuclei_A": 2.2, "cell_moment_muB": {"r²SCAN+rVV10": 2.0, "HSE06+rVV10": 2.0, "rev-vdW-DF2": 2.0, "RPBE": 2.0}, "about_the_moments": "On the finer k-mesh r²SCAN+rVV10 gives the cell 1.78 μB, so these moments, and the splitting of any levels, come partly from the coarser one.", "highest_filled_and_lowest_empty_level_from_the_upper_vacuum_eV": {"r²SCAN+rVV10": [-5.05, -4.95], "HSE06+rVV10": [-5.07, -4.81]}, "about": "This is the lowest form that was found from starts near the plain cut. One whose atoms have hopped to other sites could be lower.", "largest_move_as_the_opening_relaxed_A": 0.38}, "free_atom_moment_muB": {"r²SCAN+rVV10": 3.0, "HSE06+rVV10": 3.0, "rev-vdW-DF2": 3.0, "RPBE": 3.0}, "energies": {"barrier_from_above_eV": {"r²SCAN+rVV10": 1.71, "HSE06+rVV10": 1.52, "rev-vdW-DF2": 1.64, "RPBE": 1.74}, "binding_energy_eV": {"r²SCAN+rVV10": 4.85, "HSE06+rVV10": 3.63, "rev-vdW-DF2": 5.26, "RPBE": 4.36}, "top_over_the_free_atom_eV": {"r²SCAN+rVV10": -3.14, "HSE06+rVV10": -2.11, "rev-vdW-DF2": -3.62, "RPBE": -2.63}, "deepest_minimum_over_the_solid_metal_eV": {"r²SCAN+rVV10": 0.05}, "top_over_the_solid_metal_eV": {"r²SCAN+rVV10": 1.75}, "deepest_minimum_over_an_adatom_on_the_perfect_sheet_eV": {"r²SCAN+rVV10": -1.31, "HSE06+rVV10": -0.95, "rev-vdW-DF2": -1.28, "RPBE": -1.18}, "top_over_an_adatom_on_the_perfect_sheet_eV": {"r²SCAN+rVV10": 0.4, "HSE06+rVV10": 0.57, "rev-vdW-DF2": 0.36, "RPBE": 0.56}}, "agreement": {"barrier_from_above": "The 4 functionals span 0.22 eV (13% of r²SCAN+rVV10's value), and agree on the sign.", "binding_energy": "The 4 functionals span 1.63 eV (34% of r²SCAN+rVV10's value), and agree on the sign.", "top_over_the_free_atom": "The 4 functionals span 1.51 eV (48% of r²SCAN+rVV10's value), and agree on the sign."}, "rates": {"about": "log₁₀ of the passages a second of an atom at the upper landing, by Arrhenius's law with an assumed, and not calculated, attempt frequency of 10¹³ per second. It leaves out getting away on the far side, and the atom's leaving by easier ways.", "at_100_C": {"r²SCAN+rVV10": -10.1, "HSE06+rVV10": -7.5, "rev-vdW-DF2": -9.1, "RPBE": -10.5, "spread_in_decades": 3.0}, "at_400_C": {"r²SCAN+rVV10": 0.2, "HSE06+rVV10": 1.6, "rev-vdW-DF2": 0.7, "RPBE": 0.0, "spread_in_decades": 1.6}}, "landing_from_above": {"height_A": 1.01, "nearest_neighbours_A": {"S": [2.22, 2.22], "Hf": [2.46, 2.46, 2.51]}, "guest_hirshfeld_moment_muB": 0.47, "guest_bader_charge_e": -0.69, "largest_move_of_a_sheet_atom_A": 0.18, "cell_moment_muB": {"r²SCAN+rVV10": 1.0, "HSE06+rVV10": 1.0, "rev-vdW-DF2": 1.0, "RPBE": 1.0}, "about_the_moments": "On the finer k-mesh r²SCAN+rVV10 gives the cell 0.76 μB, so these moments, and the splitting of any levels, come partly from the coarser one.", "highest_filled_and_lowest_empty_level_from_the_upper_vacuum_eV": {"r²SCAN+rVV10": [-5.13, -4.98], "HSE06+rVV10": [-5.19, -4.82]}}, "top_of_the_path": {"height_A": -0.43, "nearest_neighbours_A": {"Hf": [2.34, 2.53, 2.53], "S": [2.44]}, "guest_hirshfeld_moment_muB": 1.27, "guest_bader_charge_e": -0.57, "largest_move_of_a_sheet_atom_A": 0.32, "cell_moment_muB": {"r²SCAN+rVV10": 1.0, "HSE06+rVV10": 1.0, "rev-vdW-DF2": 1.0, "RPBE": 1.0}, "about_the_moments": "On the finer k-mesh r²SCAN+rVV10 gives the cell 1.21 μB, so these moments, and the splitting of any levels, come partly from the coarser one.", "highest_filled_and_lowest_empty_level_from_the_upper_vacuum_eV": {"r²SCAN+rVV10": [-5.13, -5.0], "HSE06+rVV10": [-5.17, -4.86]}, "energy_of_bending_the_sheet_alone_eV": 0.32}, "path": {"about": "From above to below, in r²SCAN+rVV10, without the finer mesh. Energies count from the landing from above, and the images' include the smearing's entropy.", "steps": [{"minimum_eV": 0.0, "height_A": 1.01, "nearest_neighbours_A": {"S": [2.22, 2.22], "Hf": [2.46, 2.46, 2.51]}}, {"hop": "climbed", "top_eV": 1.56, "images_height_A": [1.01, 0.58, -0.43, -1.19, -1.41, -1.32, -1.08, -1.0, -1.01], "images_eV": [0.0, 0.43, 1.56, 1.22, 0.62, 0.62, 0.57, 0.18, 0.0], "images_cell_moment_muB": [1.0, 1.0, 1.0, 1.0, 1.0, 1.0, 1.0, 1.0, 1.0]}, {"minimum_eV": 0.0, "height_A": -1.01, "nearest_neighbours_A": {"S": [2.22, 2.22], "Hf": [2.46, 2.46, 2.51]}}], "crosses_this_far_from_the_axis_A": 1.1}, "structures": {"about": "Cartesian positions in Å, from r²SCAN+rVV10, of the guest and of 24 of the sheet's atoms about its way.", "cell": [[14.533, 0.0, 0.0], [-7.267, 12.586, 0.0], [0.0, 0.0, 17.0]], "empty": ["Hf -1.06 1.83 0.00", "Hf -2.77 4.80 0.00", "S -0.89 3.70 1.48", "S -2.76 2.62 -1.48", "Hf 2.77 -4.80 0.00", "Hf 1.06 -1.83 0.00", "S 2.75 -2.62 1.48", "S 0.89 -3.70 -1.48", "Hf 2.98 1.72 -0.24", "S 4.49 0.56 1.36", "S 2.60 -0.50 -1.38", "Hf 0.92 4.74 -0.04", "S 2.73 3.61 1.36", "S 0.87 2.50 -1.38", "Hf 4.57 -1.57 -0.05", "S -4.68 -2.70 1.57", "Hf -4.57 1.57 0.05", "S -2.60 0.50 1.38", "S -4.49 -0.56 -1.36", "Hf -0.92 -4.74 0.05", "S 0.92 -5.75 1.47", "Hf -2.97 -1.72 0.24", "S -0.87 -2.50 1.38", "S -2.73 -3.61 -1.36"], "landing_from_above": ["Co -0.81 -0.47 1.02", "Hf -0.98 1.73 -0.09", "Hf -2.76 4.75 0.00", "S -0.88 3.65 1.43", "S -2.81 2.62 -1.47", "Hf 2.73 -4.77 0.00", "Hf 1.00 -1.71 -0.09", "S 2.72 -2.59 1.43", "S 0.86 -3.74 -1.47", "Hf 2.90 1.68 -0.23", "S 4.46 0.55 1.36", "S 2.67 -0.51 -1.47", "Hf 0.91 4.73 -0.05", "S 2.70 3.59 1.36", "S 0.89 2.56 -1.47", "Hf 4.55 -1.58 -0.05", "S -4.59 -2.65 1.54", "Hf -4.49 1.56 0.09", "S -2.71 0.58 1.51", "S -4.50 -0.53 -1.38", "Hf -0.89 -4.67 0.09", "S 0.94 -5.76 1.48", "Hf -2.85 -1.64 0.13", "S -0.85 -2.63 1.51", "S -2.71 -3.63 -1.38"], "top_of_the_path": ["Co -0.85 -0.67 -0.49", "Hf -1.05 1.81 -0.06", "Hf -2.76 4.78 0.08", "S -0.88 3.67 1.52", "S -2.82 2.66 -1.44", "Hf 2.77 -4.79 0.02", "Hf 1.18 -1.82 -0.29", "S 2.75 -2.60 1.42", "S 0.95 -3.85 -1.58", "Hf 2.97 1.70 -0.32", "S 4.44 0.56 1.33", "S 2.79 -0.48 -1.56", "Hf 0.92 4.73 0.00", "S 2.74 3.56 1.35", "S 0.88 2.55 -1.42", "Hf 4.60 -1.58 -0.06", "S -4.72 -2.72 1.63", "Hf -4.57 1.56 0.08", "S -2.68 0.53 1.41", "S -4.56 -0.55 -1.34", "Hf -0.91 -4.68 -0.04", "S 0.89 -5.71 1.46", "Hf -3.04 -1.70 0.25", "S -0.80 -2.42 1.21", "S -2.79 -3.61 -1.37"]}, "notes_on_the_results": {"doubts": ["The finer k-mesh moved r²SCAN+rVV10's binding energy from 4.59 to 4.85 eV, so it probably depends on the cell's size too. On that mesh the guest leaves a band partly filled, which at this coverage costs an energy that a lone atom wouldn't pay."]}, "run_times": ["relaxation with r²SCAN+rVV10 in our DFT code (3 atoms): 8 s on 8 vCPUs (AMD EPYC).", "starting structures, relaxed by the learned potential PET-MAD-S 1.6 (46 atoms): 45 s on 4 vCPUs (AMD EPYC).", "r²SCAN+rVV10 relaxations in our DFT code, with searches for lower electronic states, 24 runs (46 to 47 atoms): 155 to 911 s each on 16 vCPUs (AMD EPYC).", "a search for resting places and paths, by the learned potential PET-MAD-S 1.6 (47 atoms): 375 s on 8 vCPUs (AMD EPYC).", "r²SCAN+rVV10 climbing elastic band in our DFT code, with a search for lower electronic states at its top, 3 runs (47 atoms): 1,745 to 2,105 s each on 16 vCPUs (AMD EPYC).", "single points in our DFT code, with searches for lower electronic states, by r²SCAN+rVV10, rev-vdW-DF2, RPBE, 4 runs (1 to 47 atoms): 174 to 1,519 s each on 16 vCPUs (AMD EPYC).", "HSE06+rVV10 single point in our DFT code, started from r²SCAN+rVV10's, with searches for lower electronic states, 3 runs (1 to 47 atoms): 29 to 56 s each on one H200.", "single points in our DFT code, with searches for lower electronic states, by r²SCAN+rVV10 (46 atoms): 259 s on 16 vCPUs (AMD EPYC).", "HSE06+rVV10 single point in our DFT code, started from r²SCAN+rVV10's, with searches for lower electronic states (46 atoms): 2,508 s on 16 vCPUs (AMD EPYC).", "r²SCAN+rVV10 relaxation of the solid metal in our DFT code (2 atoms): 12 s on 8 vCPUs (AMD EPYC)."]}